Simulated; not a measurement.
{"title": "HCl breaking the Si–Si back bond of (*Si)₃SiCl, on Si(111), with one Cl on each top Si atom", "sort": "cleavage of a back bond", "process": "chemical etching, by neutral molecules or atoms in a vacuum, with no ions, light or solvent", "equation": "(*Si)₃SiCl + HCl(g) → (*Si)₂SiCl₂ + *SiH", "notation": "A star marks an atom that is bound to the rest of the solid, a dot a dangling bond, and (g) one molecule or atom in the gas.", "surface": "Si(111), with one Cl on each top Si atom.", "molecules": ["HCl, hydrogen chloride"], "series": [{"series": "A molecule breaks one of a surface atom's bonds (the proton's relay: none; the surface: Si(111), with one Cl on each top Si atom; the site: 1; the bond: to *Si (a back bond); the atom's end groups: Cl; the atom's bonds to the solid: 3)", "what_changes": "the etchant", "here": "HCl"}, {"series": "A molecule breaks one of a surface atom's bonds (the etchant: HCl; the proton's relay: none; the atom's end groups: Cl; the atom's bonds to the solid: 3; the kind of bond: one to the solid)", "what_changes": "the surface and its site, and where an atom has unlike bonds the one that breaks", "here": "Si(111), with one Cl on each top Si atom; site 1; (*Si)₃SiCl; bond to *Si (a back bond)"}, {"series": "A molecule breaks one of a surface atom's bonds (the etchant: HCl; the proton's relay: none; the surface: Si(111), with one Cl on each top Si atom; the site: 1; the atom's end groups at first: Cl; the kind of bond: one to the solid; the earlier steps' gas: HCl)", "what_changes": "the number of earlier steps on that atom", "here": "0, (*Si)₃SiCl, bond to *Si (a back bond)"}, {"series": "A molecule breaks one of a surface atom's bonds (the etchant: HCl; the proton's relay: none; the surface: Si(111), with one Cl on each top Si atom; the site: 1; the atom's end groups at first: Cl; the kind of bond: one to the solid; the earlier steps' gas: Cl₂)", "what_changes": "the number of earlier steps on that atom", "here": "0, (*Si)₃SiCl, bond to *Si (a back bond)"}, {"series": "A molecule breaks one of a surface atom's bonds (the etchant: HX; the proton's relay: none; the surface: Si(111), with one X on each top Si atom; the site: 1; the bond: to *Si (a back bond); the atom's end groups: X; the atom's bonds to the solid: 3)", "what_changes": "the halogen X", "here": "Cl"}], "method": {"slab": "The slab was cut from the bulk crystal, with 3 bilayers and an H-capped back. The lowest bilayer and its H are held. For this record DFT relaxed all but the 27 held atoms of the slab's 72 (Si₅₄H₉Cl₉), in a periodic cell of 11.53 by 11.53 Å at 120° (1.15 nm²) that is 27.5 Å high.", "dft": "Plane-wave PAW DFT, with a cutoff of 510 eV (around which the plane waves fade out), a 2×2 mesh of k-points shifted from Γ by 0.5 and 0.5 of a step, Gaussian smearing of 0.01 eV and a dipole correction. Each gas is one molecule in a box, at the same cutoff. Structures were converged on r²SCAN+rVV10's own forces, to 0.03 eV/Å unless a doubt says otherwise, by our optimiser, in which a learned potential only chooses the next point. Each energy is then a single point with a search for lower electronic states, magnetic ones included. The values in HSE06-D3(BJ), rev-vdW-DF2 and RPBE are such single points on r²SCAN+rVV10's structures, and not those methods' own minima or saddles. RPBE has no dispersion term, so can put a state that dispersion binds, as it does a large adsorbed molecule, far too high.", "search": "Paths were searched with the potential PET-MAD (PET-MAD-S 1.6, learned from r²SCAN without spin), with D3(BJ) added. From 3 choices of reacting atoms it relaxed 103 poses with the bonds half made, tried to climb from 9 of them to saddles, and drove the bonds from 10 other starts, and found 17 paths, repeats included. 6 of the lowest paths were then tried in DFT. The record gives one that runs downhill from the gas if there is one, and otherwise the lowest, preferring those without side reactions. Each saddle has a negative curvature in DFT, and was followed down on both sides. A lower path, or another reaction altogether, may exist. Any barrier between the gas and the path's start wasn't searched for in DFT. Beside those counts, a second search from 27 new starts, with another learned potential, offered DFT two further paths. The lowest product was also sought by a second search, from new starts.", "zero_point_terms": "They are harmonic, from the vibrations of 10 atoms at and around the reacting bonds, with all the others held.", "warnings": "The optimiser's points go through the program's interface for dynamics, which can warn of a trajectory's energy whenever the search jumps to an unrelated structure. A real change of electronic state at a given structure shows against its single point, and is then listed as a doubt."}, "known_errors": ["Where 17 saddles from the same search were set against experiments, mostly for small molecules on silicon and metals, r²SCAN+rVV10's energy from the gas was off by 0.38 eV on average (70% of their mean size), and too low in 16. Against seven measured activation energies of eliminations from silanes, halodisilanes and germanes in the gas, r²SCAN+rVV10 with zero-point terms was off by 0.18 eV on average (8%), and missed our mark on the changes between like reactions (0.28 eV off, or about 100% of their mean size). On those molecules ωB97M-V (7%) and CCSD(T) (5%) met our marks. The highest step of one atom's removal didn't predict the measured activation energies of eight whole etches of Si and SiO₂, and missed our mark. Three of those, all by halogens or their atoms, had a stage for which no path to a stable product was found, and the other five were off by 0.8 eV on average (about 80%).", "In a random 44 steps with a whole barrier, a harder search from another seed moved that by a mean 0.04 eV (3%), and lowered no highest saddle by over 0.05 eV, but in two it found only a barrier 0.3 or 0.5 eV (5 or 48%) higher. Of eight with a partial or stray path, it lowered one by 1.05 eV (75% of those barriers' mean). Of 11 with no barrier, it gave a saddle in one. ", "Energies are electronic ones, extrapolated to no smearing, with no zero-point, thermal or entropy terms and no spin–orbit coupling. They hold for this slab and coverage, and the slab's size wasn't varied for this case."], "reacting_bonds": {"mechanism_searched": "The reacting Si atom gains Cl, and the Si atom from which it parts gains H.", "site_and_mechanism": "directly", "bonds_to_form": ["Si46–Cl73", "Si37–H74"], "bonds_to_break": ["Cl73–H74", "Si46–Si37"]}, "outcome": "Two saddles were found on the path.", "values": [{"quantity": "barrier", "definition": "The energy of saddle 1 less that of the path's start. It's the path's largest rise from a minimum to a later saddle.", "eV": {"r²SCAN+rVV10": 2.94, "HSE06-D3(BJ)": 3.01, "rev-vdW-DF2": 2.78, "RPBE": 3.54}, "agreement": "The slab's 3 methods with dispersion span 0.23 eV, or 8% of r²SCAN+rVV10's value.", "zero_point_term_to_add_eV": {"r²SCAN+rVV10": -0.04}}, {"quantity": "saddle's energy from the gas", "definition": "The energy of saddle 1 less that of the reactants apart. It's negative where the saddle lies below the gas's level.", "eV": {"r²SCAN+rVV10": 2.78, "HSE06-D3(BJ)": 2.85, "rev-vdW-DF2": 2.64, "RPBE": 3.59}, "agreement": "The slab's 3 methods with dispersion agree on the sign, and span 0.21 eV, or 8% of r²SCAN+rVV10's value. RPBE, without dispersion, has the same sign as r²SCAN+rVV10.", "zero_point_term_to_add_eV": {"r²SCAN+rVV10": -0.02}}, {"quantity": "reverse barrier", "definition": "The energy of saddle 1 less that of the path's end. It's the largest such rise on the way back from the path's end.", "eV": {"r²SCAN+rVV10": 1.67, "HSE06-D3(BJ)": 1.73, "rev-vdW-DF2": 1.53, "RPBE": 1.53}, "agreement": "The slab's 3 methods with dispersion span 0.20 eV, or 12% of r²SCAN+rVV10's value.", "zero_point_term_to_add_eV": {"r²SCAN+rVV10": -0.09}}, {"quantity": "largest rise", "definition": "Each method's own largest rise from one state to a later one, between the reactants and the products, among the states that it calculated. In r²SCAN+rVV10 it's from the path's start to saddle 1.", "eV": {"r²SCAN+rVV10": 2.94, "HSE06-D3(BJ)": 3.01, "rev-vdW-DF2": 2.78, "RPBE": 3.59}, "agreement": "The slab's 3 methods with dispersion span 0.23 eV, or 8% of r²SCAN+rVV10's value.", "zero_point_term_to_add_eV": {"r²SCAN+rVV10": -0.04}}, {"quantity": "adsorption energy", "definition": "The energy of the path's start less that of the reactants apart. It's negative where the gas binds, before it reacts. Only places near the reacting sites were searched.", "eV": {"r²SCAN+rVV10": -0.15, "HSE06-D3(BJ)": -0.16, "rev-vdW-DF2": -0.14, "RPBE": 0.06}, "agreement": "The slab's 3 methods with dispersion agree on the sign, and span 0.02 eV, or 13% of r²SCAN+rVV10's value. RPBE, without dispersion, has the opposite sign to r²SCAN+rVV10.", "zero_point_term_to_add_eV": {"r²SCAN+rVV10": 0.02}}, {"quantity": "reaction energy", "definition": "The energy of the path's end less that of the reactants apart. It's negative where the step releases energy. The product is the minimum in which this path ends, and may not be the lowest.", "eV": {"r²SCAN+rVV10": 1.11, "HSE06-D3(BJ)": 1.11, "rev-vdW-DF2": 1.11, "RPBE": 2.06}, "agreement": "The slab's 3 methods with dispersion agree on the sign, and span 0.00 eV, or 0% of r²SCAN+rVV10's value. RPBE, without dispersion, has the same sign as r²SCAN+rVV10.", "zero_point_term_to_add_eV": {"r²SCAN+rVV10": 0.07}}], "rate_constants": {"about": "log₁₀ of rates in s⁻¹ over one saddle at one site, by harmonic transition-state theory. Each takes its method's energies, and r²SCAN+rVV10's quantum vibrations of the atoms that the zero-point terms cover, with those under 50 cm⁻¹ raised to that. The spread is that of the methods with dispersion. It isn't the whole error, since tunnelling, other paths, anharmonic motion and the other atoms' entropy are left out. None is given where a barrier is too low for the theory, or from a molecule that the method binds by under 3kT. They haven't been checked against measurements, and aren't rates of growth or etching.", "tables": [{"of": "From the gas over saddle 1. It's for a free site and an ideal gas at 1 Torr, and holds while adsorbed molecules mostly desorb again. None is given where they would mostly fill the site.", "rates": [{"celsius": 25, "log10_per_second": {"r²SCAN+rVV10": -44.4, "HSE06-D3(BJ)": -45.5, "rev-vdW-DF2": -42.1, "RPBE": -58.1}, "spread_in_decades": 3.4}, {"celsius": 250, "log10_per_second": {"r²SCAN+rVV10": -24.4, "HSE06-D3(BJ)": -25.0, "rev-vdW-DF2": -23.0, "RPBE": -32.2}, "spread_in_decades": 2.0}, {"celsius": 600, "log10_per_second": {"r²SCAN+rVV10": -13.6, "HSE06-D3(BJ)": -14.0, "rev-vdW-DF2": -12.8, "RPBE": -18.3}, "spread_in_decades": 1.2}]}, {"of": "From the path's start over saddle 1. The molecule can desorb instead, so this doesn't rank gases by how readily they react.", "rates": [{"celsius": 25, "log10_per_second": {"r²SCAN+rVV10": -38.0, "HSE06-D3(BJ)": -39.2, "rev-vdW-DF2": -35.4, "RPBE": null}, "spread_in_decades": 3.8}, {"celsius": 250, "log10_per_second": {"r²SCAN+rVV10": null, "HSE06-D3(BJ)": -17.9, "rev-vdW-DF2": null, "RPBE": null}}]}, {"of": "Backwards from the path's end over saddle 1.", "rates": [{"celsius": 25, "log10_per_second": {"r²SCAN+rVV10": -14.0, "HSE06-D3(BJ)": -15.0, "rev-vdW-DF2": -11.6, "RPBE": -11.7}, "spread_in_decades": 3.4}, {"celsius": 250, "log10_per_second": {"r²SCAN+rVV10": -2.3, "HSE06-D3(BJ)": -2.9, "rev-vdW-DF2": -1.0, "RPBE": -1.0}, "spread_in_decades": 1.9}, {"celsius": 600, "log10_per_second": {"r²SCAN+rVV10": 4.0, "HSE06-D3(BJ)": 3.6, "rev-vdW-DF2": 4.8, "RPBE": 4.8}, "spread_in_decades": 1.2}]}]}, "notes": ["Where two minima follow each other on the path, the saddle between them wasn't located. They can differ in conformation or in bonding.", "A separate search over sites and conformers found no product of this equation alone that lies more than 0.05 eV below this path's."], "states": {"about": "All of these are r²SCAN+rVV10's, unless a key names another method. An atom's number is its place in the cell, and a bonded neighbour is any atom within about 1.3 times the sum of the covalent radii, which at a saddle can be a mere contact. Energies count from the surface before the step, with any arriving gas far away. An imaginary wavenumber is from DFT's curvature along a direction that the optimiser's model gave, so its size is a lower limit. Stiff vibrations are the harmonic ones above 1300 cm⁻¹, of the atoms around the reacting bonds alone. Bader's charges are left out where their basins were doubtful, and on a slab with covalent bonds between like atoms, where their signs can mislead. Löwdin's are on another scale, and are too positive by the electrons that their orbitals miss, as their mean shows. A slab's gap and edges are those of the whole thin slab at its k-points, surface states and underside included, so they aren't the material's own. Those points omit Γ, so they can overstate even the slab's gap, and serve only to compare states. Where a molecule has no bound empty level, its LUMO is a state of its box. The dipole is the whole cell's, and is positive where its positive end is on top.", "in_order": [{"state": "the surface before the step", "is": "a minimum", "lengths_Å": {"Si46–Si37": 2.35}, "bonded_neighbours_Å": {"Si37": "Si50 2.35, Si46 2.35, Si49 2.35, Si31 2.36", "Si46": "Cl64 2.06, Si45 2.35, Si37 2.35, Si43 2.35"}, "loewdin_charges_e": {"Si37": -0.03, "Si46": 0.4, "mean of all atoms": 0.05}, "gap_eV": {"r²SCAN+rVV10": 1.32, "HSE06-D3(BJ)": 1.75}, "band_edges_from_the_vacuum_eV": {"r²SCAN+rVV10": {"highest_filled": -6.04, "lowest_empty": -4.72}, "HSE06-D3(BJ)": {"highest_filled": -6.37, "lowest_empty": -4.61}}, "dipole_e_Å": -0.7}, {"state": "the arriving gas", "is": "a molecule of HCl", "lengths_Å": {"Cl73–H74": 1.28}, "stiff_vibrations_per_cm": [2972], "bonded_neighbours_Å": {"Cl73": "H74 1.28", "H74": "Cl73 1.28"}, "loewdin_charges_e": {"Cl73": -0.19, "H74": 0.28, "mean of all atoms": 0.05}, "homo_lumo_gap_eV": {"r²SCAN+rVV10": 7.77, "HSE06-D3(BJ)": 8.29}}, {"state": "the path's start", "is": "a minimum", "energy_eV": -0.15, "lengths_Å": {"Si46–Cl73": 5.5, "Si37–H74": 5.0, "Cl73–H74": 1.28, "Si46–Si37": 2.35}, "stiff_vibrations_per_cm": [2920], "bonded_neighbours_Å": {"Si37": "Si50 2.35, Si46 2.35, Si49 2.35, Si31 2.36", "Si46": "Cl64 2.07, Si37 2.35, Si45 2.35, Si43 2.35", "Cl73": "H74 1.28", "H74": "Cl73 1.28"}, "loewdin_charges_e": {"Si37": -0.03, "Si46": 0.39, "Cl73": -0.2, "H74": 0.25, "mean of all atoms": 0.05}, "gap_eV": {"r²SCAN+rVV10": 1.32, "HSE06-D3(BJ)": 1.75}, "dipole_e_Å": -0.92}, {"state": "saddle 1", "is": "a saddle", "energy_eV": 2.78, "lengths_Å": {"Si46–Cl73": 2.53, "Si37–H74": 1.71, "Cl73–H74": 1.81, "Si46–Si37": 2.38}, "angles_deg": {"H74–Cl73–Si46": 67, "Si37–Si46–Cl73": 83, "Cl73–H74–Si37": 135, "Si46–Si37–H74": 73}, "imaginary_wavenumber_per_cm": 555, "stiff_vibrations_per_cm": [1402], "bonded_neighbours_Å": {"Si37": "H74 1.71, Si49 2.34, Si31 2.38, Si46 2.38, Si50 2.70", "Si46": "Cl64 2.07, Cl73 2.53, Si43 2.37, Si45 2.37, Si37 2.38", "Cl73": "Si46 2.53", "H74": "Si50 1.70, Si37 1.71"}, "loewdin_charges_e": {"Si37": 0.1, "Si46": 0.45, "Cl73": -0.3, "H74": 0.07, "mean of all atoms": 0.05}, "gap_eV": {"r²SCAN+rVV10": 1.33, "HSE06-D3(BJ)": 1.75}, "dipole_e_Å": -0.76, "other_bonds_since_the_reactants": "Si50–H74 formed"}, {"state": "intermediate 1", "is": "a minimum", "energy_eV": 2.24, "lengths_Å": {"Si46–Cl73": 2.2, "Si37–H74": 1.64, "Cl73–H74": 2.86, "Si46–Si37": 2.32}, "other_bonds_since_the_reactants": "Si50–H74 formed, and Si37–Si50 parted"}, {"state": "intermediate 2", "is": "a minimum", "energy_eV": 2.29, "lengths_Å": {"Si46–Cl73": 2.11, "Si37–H74": 1.61, "Cl73–H74": 2.81, "Si46–Si37": 2.43}, "other_bonds_since_the_reactants": "Si50–H74 formed, and Si37–Si50 parted"}, {"state": "saddle 2", "is": "a saddle", "energy_eV": 2.54, "lengths_Å": {"Si46–Cl73": 2.08, "Si37–H74": 1.54, "Cl73–H74": 2.65, "Si46–Si37": 2.72}, "angles_deg": {"H74–Cl73–Si46": 63, "Si37–Si46–Cl73": 75, "Cl73–H74–Si37": 86, "Si46–Si37–H74": 66}, "imaginary_wavenumber_per_cm": 400, "stiff_vibrations_per_cm": [1874], "bonded_neighbours_Å": {"Si37": "H74 1.54, Si31 2.33, Si49 2.36, Si50 2.63, Si46 2.72", "Si46": "Cl73 2.08, Cl64 2.13, Si45 2.36, Si43 2.37, Si37 2.72", "Cl73": "Si46 2.08", "H74": "Si37 1.54, Si50 1.80"}, "loewdin_charges_e": {"Si37": 0.01, "Si46": 0.56, "Cl73": -0.19, "H74": 0.02, "mean of all atoms": 0.05}, "gap_eV": {"r²SCAN+rVV10": 1.04, "HSE06-D3(BJ)": 1.43}, "dipole_e_Å": -0.71, "other_bonds_since_the_reactants": "Si50–H74 formed"}, {"state": "the path's end", "is": "a minimum", "energy_eV": 1.11, "lengths_Å": {"Si46–Cl73": 2.05, "Si37–H74": 1.5, "Cl73–H74": 2.67, "Si46–Si37": 3.29}, "stiff_vibrations_per_cm": [2038], "bonded_neighbours_Å": {"Si37": "H74 1.50, Si31 2.33, Si49 2.34, Si50 2.34", "Si46": "Cl73 2.05, Cl64 2.06, Si45 2.37, Si43 2.37", "Cl73": "Si46 2.05", "H74": "Si37 1.50"}, "loewdin_charges_e": {"Si37": 0.15, "Si46": 0.64, "Cl73": -0.17, "H74": -0.11, "mean of all atoms": 0.05}, "gap_eV": {"r²SCAN+rVV10": 1.39, "HSE06-D3(BJ)": 1.82}, "dipole_e_Å": -0.68}]}, "structures": {"about": "Positions in Å of the reacting groups and the atoms that hold them, with the vacuum along +z. The minima and saddles are r²SCAN+rVV10's. The slab is periodic in its plane, so two bonded atoms may be printed a cell apart.", "the path's start": "Si31 5.77 5.55 11.42; Si37 5.77 5.55 13.77; Si43 1.92 5.55 13.77; Si45 3.84 2.22 13.77; Si46 3.84 4.44 14.54; Si49 7.69 4.44 14.54; Si50 5.77 7.77 14.53; Cl64 3.84 4.42 16.60; Cl73 3.83 6.68 19.56; H74 3.91 6.64 18.28", "saddle 1": "Si31 5.75 5.57 11.43; Si37 5.75 5.41 13.80; Si43 1.96 5.53 13.85; Si45 3.85 2.23 13.76; Si46 3.82 4.38 14.76; Si49 7.73 4.44 14.57; Si50 5.83 7.98 14.62; Cl64 3.87 3.45 16.61; Cl73 3.95 6.35 16.34; H74 5.14 6.47 14.99", "saddle 2": "Si31 5.77 5.58 11.38; Si37 5.68 5.28 13.69; Si43 1.91 5.51 13.86; Si45 3.81 2.17 13.85; Si46 3.54 4.21 14.99; Si49 7.70 4.43 14.57; Si50 5.76 7.80 14.47; Cl64 2.23 3.47 16.49; Cl73 4.80 4.88 16.51; H74 4.73 6.33 14.30", "the path's end": "Si31 5.84 5.59 11.33; Si37 5.82 5.58 13.66; Si43 1.84 5.50 13.89; Si45 3.76 2.16 13.89; Si46 3.29 4.11 15.16; Si49 7.65 4.39 14.50; Si50 5.71 7.76 14.50; Cl64 2.18 3.48 16.77; Cl73 4.74 4.96 16.35; H74 4.52 4.82 13.69"}, "notes_on_the_results": {"doubts": ["By intermediate 1, Si37–Si50 parted too. The equation doesn't show that, and the energies include it."]}, "run_times": ["search for the step's paths with the learned potential PET-MAD and D3(BJ) (74 atoms): 1,553 s on 16 vCPUs (AMD EPYC).", "starts for a second search with the learned potential PET-MAD and D3(BJ) (74 atoms): 242 s on 8 vCPUs (AMD EPYC).", "searches for saddles and their ends with a learned potential, and not DFT (74 atoms): 30 s on one shared H100.", "single points on a second search's paths with the learned potential PET-MAD and D3(BJ) (74 atoms): 29 s on 4 vCPUs (AMD EPYC).", "r²SCAN+rVV10 relaxation, with the learned potential PET-MAD choosing the steps, 6 runs (72 to 74 atoms): 47 to 142 s each on 16 vCPUs (AMD EPYC, Intel Xeon).", "r²SCAN+rVV10 single point, with a search for lower electronic states, 12 runs (72 to 74 atoms): 49 to 93 s each on 16 vCPUs (AMD EPYC, Intel Xeon).", "r²SCAN+rVV10 relaxation of a molecule in the DFT code, with the learned potential PET-MAD choosing the steps (2 atoms): 11 s on 8 vCPUs (AMD EPYC).", "r²SCAN+rVV10 single point of a molecule in the DFT code, with a search for lower electronic states (2 atoms): 14 s on 8 vCPUs (AMD EPYC).", "r²SCAN+rVV10 search for saddles and their ends in the DFT code, with the learned potential PET-MAD choosing the steps (74 atoms): 1,289 s on 16 vCPUs (AMD EPYC).", "search for the lowest product with the learned potential PET-MAD and D3(BJ) (74 atoms): 134 s on 16 vCPUs (AMD EPYC).", "first guesses at the step's saddles with the learned potential PET-MAD and D3(BJ) (74 atoms): 142 s on 16 vCPUs (AMD EPYC).", "relaxations with a learned potential, and not DFT (74 atoms): 37 s on one shared H100.", "checks of the proposed structures with the learned potential PET-MAD and D3(BJ) (74 atoms): 15 s on 8 vCPUs (Intel Xeon).", "rev-vdW-DF2 single point of a molecule in the DFT code, with a search for lower electronic states (2 atoms): 8 s on 8 vCPUs (AMD EPYC).", "RPBE single point of a molecule in the DFT code, with a search for lower electronic states (2 atoms): 5 s on 8 vCPUs (AMD EPYC).", "HSE06-D3(BJ) single point of a molecule in the DFT code, with a search for lower electronic states (2 atoms): 11 s on 8 vCPUs (AMD EPYC).", "rev-vdW-DF2 single point, with a search for lower electronic states (72 atoms): 53 s on 16 vCPUs (AMD EPYC).", "RPBE single point, with a search for lower electronic states (72 atoms): 42 s on 16 vCPUs (AMD EPYC).", "HSE06-D3(BJ) single point, with a search for lower electronic states (72 atoms): 16 s on one H200.", "rev-vdW-DF2 single points on 4 structures in the DFT code, with a search for lower electronic states (74 atoms): 240 s on 16 vCPUs (Intel Xeon).", "RPBE single points on 4 structures in the DFT code, with a search for lower electronic states (74 atoms): 202 s on 16 vCPUs (AMD EPYC).", "HSE06-D3(BJ) single points on 4 structures in the DFT code, with a search for lower electronic states (74 atoms): 61 s on one H100.", "r²SCAN+rVV10 force constants by finite differences in the DFT code, 5 runs (72 to 74 atoms): 528 to 884 s each on 16 vCPUs (AMD EPYC, Intel Xeon).", "r²SCAN+rVV10 force constants by finite differences in the DFT code (2 atoms): 21 s on 8 vCPUs (AMD EPYC)."]}